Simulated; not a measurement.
{"formula": "Ag2Ga2SeS3", "space_group": "C2", "property": "second-order optical susceptibility", "method": {"name": "r²SCAN perturbation theory to third order, for the electrons at low frequency with the ions held", "program": "The DFT code, with our own scripts for the figures over directions", "known_error": "In our tests on CdTe, ZnGeP₂, GaAs and ZnO, whose gaps in r²SCAN are under 1.5 eV, the largest entries were 1.2, 1.2, 1.35 and 3.2 times those measured with infrared light (ZnO's by Zu et al., arXiv:2304.14532), and a smaller entry was far rougher."}, "notes": ["The response has local fields but no excitons, and keeps r²SCAN's own gap, which is about 1.4 eV on its k-mesh, though a mesh can miss the band edges.", "d is half of χ⁽²⁾, in Voigt's notation with x along a, y along b and z normal to both. Symmetry, and Kleinman's at low frequency, gives the entries that aren't listed, and all change sign in the inverted crystal.", "A powder's d is Kurtz and Perry's root mean square over orientations, which ignores phase matching. The largest d is a size, without its sign.", "Miller's ratio is the powder's d over the cube of the mean linear susceptibility.", "The remaining notes are on the crystal's structure and ground state.", "r²SCAN puts Cu's and Ag's filled d levels too high, so such a compound's gap is typically 0.6 to 1.1 eV too narrow, and can close."], "caution": "Some of these results are doubtful; see the notes after them.", "values": {"powder_d_pm_per_V": 17.6, "largest_d_with_pump_and_harmonic_polarised_alike_pm_per_V": 27.9, "light_polarised_for_that_d": "at θ = 41° from z and φ = 64° from x", "d_pm_per_V": {"d23": 18.3, "d14": 13.5, "d16": -11.8, "d22": 3.92}, "refractive_indices_for_light_polarised": {"at θ = 82° from z and φ = 0° from x": 2.523, "along b": 2.569, "at θ = 8° from z and φ = 180° from x": 2.597}, "miller_ratio_pm_per_V": 0.102}, "structure": {"cell": {"a": 11.988, "b": 5.764, "c": 5.876, "beta": 118.56}, "sites": [["Ag", "4c", 0.1349, 0, 0.871], ["Ga", "4c", 0.1261, 0.4826, 0.3805], ["Se", "2a", 0, 0.7102, 0], ["S", "2b", 0, 0.2735, 0.5], ["S", "4c", 0.2489, 0.2325, 0.2919]], "relaxed_in": "r²SCAN", "starting_structure": "a calculated one from the Materials Project"}, "ground_state": {"method": "r²SCAN", "program": "dft", "energy_above_hull_meV_per_atom": 3, "magnetic_order": "none"}, "notes_on_the_results": {"notes": ["The k-points, the basis and the real-space grids leave an error of up to about 20% of the largest entry of χ⁽²⁾. That is the program's own bound, whose part from the k-points was 2 to 25 times the true error in our tests."]}, "run_times": {"this_property": ["r²SCAN DFPT Raman tensors and χ⁽²⁾ with their ground state, 2 runs (8 atoms, 6×6×6 k-mesh for the field's response in a reduced basis): 12 min (4×4×4 k-mesh) and 17 min (6×6×6 k-mesh) on 16 vCPUs."]}}